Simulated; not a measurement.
{"formula": "Pd5Sb2Se2", "space_group": "C2/m", "property": "electric field gradients and quadrupole couplings", "method": {"name": "r²SCAN", "program": "dft", "known_error": "In our tests on 74 crystals, 83 quadrupole couplings of various elements lay typically 10% from the measured ones, and within 25% four times in five, though small ones can be far off."}, "notes": ["The gradients are for atoms at rest. Vzz is the tensor's principal value of largest size. A coupling is the size of eQVzz/h, for the isotope's tabulated quadrupole moment Q (Stone, IAEA, INDC(NDS)-0833, 2021). A site's number counts its element's sites in the structure's order.", "Spin–orbit coupling is left out, which can move the gradients at and beside Sb. In our tests it moved some heavy elements' by next to nothing, and Bi's in Bi₂Se₃ by over half."], "caution": "Some of these results are doubtful; see the notes after them.", "values": {"sites": {"Pd1": {"Vzz_1e21_V_per_m2": null}, "Pd2": {"Vzz_1e21_V_per_m2": null}, "Pd3": {"Vzz_1e21_V_per_m2": null}, "Sb": {"Vzz_1e21_V_per_m2": -5.98, "asymmetry": 0.88, "Vzz_axis": "towards a neighbouring Pd", "isotope": "121Sb", "quadrupole_coupling_size_MHz": 78.5, "highest_NQR_line_MHz": 21.2}, "Se": {"Vzz_1e21_V_per_m2": 9.04, "asymmetry": 0.62}}}, "structure": {"cell": {"a": 12.934, "b": 4.004, "c": 8.406, "beta": 124.11}, "sites": [["Pd", "2a", 0, 0, 0], ["Pd", "4i", 0.0963, 0, 0.766], ["Pd", "4i", 0.4059, 0, 0.7086], ["Sb", "4i", 0.3483, 0, 0.976], ["Se", "4i", 0.1392, 0, 0.5064]], "relaxed_in": "r²SCAN", "starting_structure": "a calculated one from the Alexandria database"}, "ground_state": {"method": "r²SCAN", "program": "dft", "energy_above_hull_meV_per_atom": 120, "magnetic_order": "none"}, "notes_on_the_results": {"notes": ["In 10²¹ V/m², Vzz comes out as −3.21 (asymmetry 0.58) at Pd1, −3.6 (asymmetry 0.16) at Pd2 and −3.18 (asymmetry 0.78) at Pd3. That isn't given as a value, since it's what is left of large parts that cancel, on which our codes have disagreed.", "By Löwdin's projections, Sb's p orbital along the axis of Vzz holds 1.09 electrons, and the two across it 1.05 each on average. These counts move charge from anions to cations, so they compare only between sites with like neighbours, and to about 0.03 electron. In our tests an imbalance of under 0.2 electron followed the gradient poorly.", "At Se, a coarser mesh of k-points may change the gradient by up to a quarter, or by 0.04 × 10²¹ V/m² where it is small.", "Where the asymmetry is near 1, Vzz's sign and axis say little."]}, "run_times": {"this_property": ["r²SCAN single point with electric field gradients, 2 runs (9 atoms): 26 s (1,080 k-points) and 37 s (2,304 k-points) on 16 vCPUs.", "r²SCAN single point (9 atoms, 480 k-points): 15 s on 16 vCPUs (Intel Xeon).", "Together these used 21 vCPU-minutes."]}}